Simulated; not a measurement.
{"formula": "Ni5Pt6In", "space_group": "P2/m", "property": "magnetocrystalline anisotropy and orbital moments", "method": {"name": "r²SCAN with spin–orbit coupling, in the projected form, by second variation, summed by tetrahedra, without the spins' canting", "program": "dft", "known_error": "On 20 ferromagnetic metals in our tests, given their measured structures and orders, it had the measured easy direction for 16 and the anisotropy constant within a factor of two for 10, but another order can reverse its sign. r²SCAN has no unique form for spins that can tilt. On 60 random magnets with small cells, in the DFT code but with smearing, older PAW data and coarser k-meshes, the spin–orbit part in its multicollinear form, which we trust less, differed from the projected form's by a median of 21%, and had the other sign for 6."}, "notes": ["The anisotropy field is 2K/M, the magnetic hardness is √(K/μ₀M²), and the bound on the energy product is for a coercivity as large as that field.", "With so heavy an element, second variation can be a third off a self-consistent result.", "The anisotropy is for 0 K, and includes the dipolar energy. We haven't tested the orbital moments against measurements.", "An element's sites are numbered as they come in the structure.", "The remaining notes are on the crystal's structure and ground state.", "r²SCAN can give a metal moments that are too large, or that the real one lacks, and can choose the wrong order."], "structure": {"cell": {"a": 4.557, "b": 5.544, "c": 6.608, "beta": 93.74}, "sites": [["Ni", "1a", 0, 0, 0], ["Ni", "2m", 0.3234, 0, 0.6745], ["Ni", "2n", 0.3335, 0.5, 0.6636], ["Pt", "2j", 0.5, 0.2396, 0], ["Pt", "4o", 0.1812, 0.2461, 0.3454], ["In", "1b", 0, 0.5, 0]], "relaxed_in": "r²SCAN", "starting_structure": "a calculated one from the Alexandria database"}, "values": {"anisotropy_constant_MJ_per_m3": 2.54, "anisotropy_energy_meV_per_magnetic_atom": 0.53, "easy_axis": "[−0.97 0 1]", "hard_axis": "[1 0 0.49]", "direction_is_clear_of_the_k_point_error": true, "anisotropy_field_T": 14, "magnetic_hardness_parameter": 4.04, "bound_on_the_energy_product_kJ_per_m3": 39, "spin_magnetisation_T": 0.44, "orbital_moments_μB": {"spins along [−0.97 0 1]": {"Ni1": 0.026, "Ni2": 0.025, "Ni3": 0.019, "Pt1": 0.061, "Pt2": 0.087, "In": -0.004}, "spins along b": {"Ni1": 0.026, "Ni2": 0.029, "Ni3": 0.024, "Pt1": 0.065, "Pt2": 0.083, "In": -0.004}}}, "ground_state": {"method": "r²SCAN", "program": "dft", "energy_above_hull_meV_per_atom": 35, "magnetic_order": "ferromagnetic"}, "notes_on_the_results": {"notes": ["Spin–orbit coupling is added to the collinear state by second variation. In r²SCAN the spin moments within atomic spheres are Ni1 0.98, Ni2 1.08, Ni3 0.99, Pt1 0.25, Pt2 0.29 μB.", "The easiest direction is [−0.97 0 1]. Spins along b cost 0.53 meV per magnetic atom more, and along [1 0 0.49], the hardest, 0.99. The barrier between the first two is K = 2.54 MJ/m³, to within about 0.19 from the k-points and how they are summed.", "In meV per magnetic atom, the energy along b less that along [−0.97 0 1] is made of +0.45 from spin–orbit coupling in second variation with smearing, +0.08 from removing the smearing and +0.00 from the dipolar fields between the atoms (without a sample's shape). Half the change in each element's spin–orbit energy is Ni −0.13, Pt +0.48, In +0.00. That splits what two elements cause together equally between them, and would add up to the first part if second order were exact.", "Orbital moments are means over a site's atoms, projected on orthogonalised (Löwdin) atomic orbitals, in second variation, and positive where parallel to the atom's spin.", "The dipolar part is summed over the spin density of the run without spin–orbit coupling. It leaves out each atom's field on itself, taking an atom to be all the points that lie nearest to it.", "In its projected form, r²SCAN sees the spin density only along the direction that is being tested, so a tilt of the spins away from that direction has no exchange field. Symmetry lets the spins cant when they lie along some of these directions. The projected form leaves out the energy of that canting, which can exceed the whole anisotropy, and reverse its sign.", "The finest k-mesh has 6,480 points. The directions' energies are summed on it by tetrahedra, which have no smearing but converge more slowly with the k-mesh. The density, the spin and orbital moments and the elements' shares have a Gaussian smearing of 0.1 eV. The PAW data and the cutoff, of 627 eV, are the defaults of the DFT code."]}, "run_times": {"this_property": ["r²SCAN single point (12 atoms, 240 k-points, spin-polarised): 2.3 min on 8 vCPUs (Intel Xeon).", "NumPy and SciPy, dipolar sum over the spin density: 9 s on 8 vCPUs (Intel Xeon).", "r²SCAN single point with force-theorem magnetic anisotropy, continued from the converged state, 2 runs (12 atoms, 240 k-points, spin-polarised): 12 min (1,920-point k-mesh for the non-self-consistent bands) and 33 min (6,480-point k-mesh for the non-self-consistent bands) on 8 vCPUs (Intel Xeon).", "Together these used 6.3 vCPU-hours."]}}